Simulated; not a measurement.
{"formula": "Ti4SnS8", "space_group": "R-3m", "property": "plasma frequency and Fermi velocity", "method": {"name": "r²SCAN", "program": "The DFT code and BoltzTraP2 26.3.1", "known_error": "In our tests on 28 metals, its plasma frequencies missed the measured ones by 13% in the median and were mostly too high, most of all in the magnets Fe and FeSn, at 1.7 and 2.6 times the measured."}, "notes": ["BoltzTraP2 interpolated the bands from 264 irreducible k-points. The sums over the Fermi surface are at 300 K, without spin–orbit coupling. The plasma frequency is Drude's, unscreened. All electrons are taken to have one mean free path λ, which isn't calculated. Correlations that make electrons heavier are left out.", "These are the figures of the magnetic order that is given, and can change much with that order.", "The remaining notes are on the crystal's structure and ground state.", "Without a U, r²SCAN can turn an insulating sulfide or selenide with moments into a metal, as r²SCAN did GaV₄S₈ in our tests, though most such metals had no gap in HSE06 either."], "caution": "The crystal's structure or ground state is in some doubt; see the notes after the results.", "structure": {"cell": {"a": 6.872, "c": 20.342}, "sites": [["Ti", "3a", 0, 0, 0], ["Ti", "9e", 0.5, 0, 0], ["Sn", "3b", 0, 0, 0.5], ["S", "6c", 0, 0, 0.2645], ["S", "18h", 0.1664, 0.8336, 0.0709]], "relaxed_in": "r²SCAN", "starting_structure": "a calculated one from the Alexandria database"}, "values": {"plasma_frequency_eV": 2.0, "rms_fermi_velocity_1e5_m_per_s": 2.66, "resistivity_times_mean_free_path_1e-16_ohm_m2": 35.1, "lowest_plasma_frequency_eV": 0.82, "highest_plasma_frequency_eV": 2.38, "resistivity_times_mean_free_path_along_best_axis_1e-16_ohm_m2": 24.9, "resistivity_times_mean_free_path_along_worst_axis_1e-16_ohm_m2": 193, "spin_polarisation_of_current_percent": 19}, "ground_state": {"method": "r²SCAN", "program": "dft", "energy_above_hull_meV_per_atom": 15, "magnetic_order": "ferromagnetic", "kind_of_order_is_decided_in_this_method": false}, "notes_on_the_results": {"notes": ["The plasma frequency is 2.38 eV in the ab plane and 0.82 along c, with a root mean square of 2.00.", "The resistivity times λ is 24.9 × 10⁻¹⁶ Ω m² in the ab plane and 193 along c, with a harmonic mean of 35.1.", "The mean plasma frequency is 1.54 eV for the majority spin and 1.27 eV for the minority spin, which add in squares. In these sums the two spins have 0.28 and 0.17 states per eV and atom, with root-mean-square velocities of 2.61 and 2.74 × 10⁵ m/s. With one relaxation time, the current's spin polarisation is 19%, in favour of the majority spin.", "The remaining notes are on the crystal's structure and ground state.", "The magnetic order is undecided, since the lowest states are too close to rank with confidence. DFT often gives a metal weak moments that the real one lacks, so this one's may not be real."]}, "run_times": {"this_property": ["r²SCAN single point with band energies, 5 runs (13 atoms, 8×8×8 k-mesh, spin-polarised): from 32 s (bands at 40 k-points) to 68 s (bands at 320 k-points) on 16 vCPUs (AMD EPYC), summing to 3.9 min.", "BoltzTraP2, band interpolation and Boltzmann transport, 3 runs (13 atoms): from 3 s (10 bands, 40 irreducible k-points) to 4 s (11 bands, 94 irreducible k-points) on 4 vCPUs (AMD EPYC), summing to 10 s.", "Together these used 62 vCPU-minutes."]}}